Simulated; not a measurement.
{"formula": "Ba2CaPd3Bi4", "space_group": "P-4m2", "property": "Bader charges", "method": {"name": "r²SCAN+rVV10, with Bader's analysis of the density", "program": "our DFT code", "known_error": "In our tests on over 100 crystals, our DFT code's and VASP's mean charges of an element differed by 0.01 e in the median, and by about 0.3 e at most, in perchlorates, where our DFT code's match a calculation with all the electrons."}, "notes": ["Sites are numbered by element in the order of the structure's list, and are given only where an element's atoms differ by 0.05 e or more.", "A Bader charge is not an oxidation state: in a salt it's usually smaller, and in an alloy it also counts how the atoms share the space.", "Our own script averages the atoms' charges, and gives any maximum of the density on a bond between two like atoms of a non-metal or metalloid to those atoms.", "Electrons between the atoms, as in an electride, count as an atom's unless the density has a maximum there.", "The values leave out spin–orbit coupling."], "structure": {"cell": {"a": 4.841, "c": 12.039}, "sites": [["Ba", "2g", 0, 0.5, 0.2638], ["Ca", "1a", 0, 0, 0], ["Pd", "1b", 0.5, 0.5, 0], ["Pd", "2g", 0, 0.5, 0.6164], ["Bi", "1c", 0.5, 0.5, 0.5], ["Bi", "1d", 0, 0, 0.5], ["Bi", "2g", 0, 0.5, 0.8468]], "relaxed_in": "r²SCAN+rVV10", "starting_structure": "a calculated one from the Alexandria database"}, "values": {"mean_charges_e": {"Ba": 1.28, "Ca": 1.34, "Pd": -0.69, "Bi": -0.46}, "charges_of_unlike_sites_e": {"Pd1": -0.74, "Pd2": -0.67, "Bi1": 0.02, "Bi2": 0.03, "Bi3": -0.94}, "mean_basin_volumes_Å3": {"Ba": 28.4, "Ca": 14.8, "Pd": 25.7, "Bi": 33.4}}, "ground_state": {"method": "r²SCAN+rVV10", "program": "our DFT code", "energy_above_hull_meV_per_atom": 57, "magnetic_order": "none"}, "run_times": {"this_property": ["Our DFT code, r²SCAN+rVV10 single point with Bader charges (10 atoms, 300 k-points): 48 s on 4 vCPUs (AMD EPYC)."]}}